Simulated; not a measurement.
{"material": "amorphous Al₀.₇Sr₀.₃O₁.₃₅ on 4H-SiC", "family": "amorphous insulators on GaN and silicon carbide", "design": {"channel": "4H-SiC", "host": "Al", "guest": "Sr", "share": 0.3, "nitrogen": 0}, "what": "one cell of amorphous Al₀.₇Sr₀.₃O₁.₃₅", "formula": "Al34Sr15O66", "method": "Quenched from the melt with the learned potential PET-MAD, which also gave the vibrations, and relaxed with its cell in r²SCAN (our DFT code). The gap with vibrations is from one snapshot, so its difference from the gap at rest is noisy. A gap is at Γ. It passes over one filled level for every 20 anions, and up to as many empty ones that are spread over fewer than ten atoms. Our DFT code is version 0.2.0, and VASP is version 6.6.1, in our patched build r10. PET-MAD gives forces in two ways, as the gradient of its energy and by a quicker direct prediction, which needn't agree with it. This cell was quenched with the gradient, and the glasses in the method's own check against measurements with the direct forces. The optical permittivity is from r²SCAN in VASP.", "check_against_measurements": {"summary": "Barriers for holes were compared with 18 photoemission values from three groups, mostly of simple oxides on GaN. A change of insulator within one group's values was 0.63 eV off, against 1.03 eV for predicting no change, but among the metal oxides alone it was hardly better than predicting no change. Barriers for electrons failed the same check (1.6 eV off, no better than no change), and oxynitrides, the interface's own dipole and the other properties are unchecked.", "properties": {"barrier for holes": {"bar": "missed, with an error in a change of 0.63 eV, where 0.5 was allowed and predicting no change gives 1.03", "least_change_taken_as_resolved": "0.65 eV"}}, "failed": {"barrier for electrons": "an error in a change of 1.63 eV, against a bar of 0.50 and 1.60 for predicting no change"}}, "known_limit": "Against 12 measured cases on GaN and SiC, ten of this method's conduction edges were within about 0.8 eV, as often high as low. MgO's was about 3 eV too low, and that of an oxide of Al and Ti 1.5 eV too high. So a change in the barrier for electrons between insulators was no better than predicting none.", "caveats": ["By our own rule, a cell is partly crystallised if its cations' strongest Bragg peak is over half a perfect crystal's. Glassy ones have 0.15 to 0.4 of it, and some lie between.", "The hybrid's gaps of these glasses can miss those of real films by about 2 eV either way. Silica's is 9.9 eV against a measured 8.9 (Afanas'ev and Stesmans, 2000), and MgO's barriers on GaN are 2.3 eV for holes and 0.1 for electrons, against a measured 1.2 and 2.8 (Supardan and colleagues, 2019)."], "quench_ps": 14.1, "partly_crystallised": false, "density_g_cm3": 3.427, "optical_permittivity_zz": 2.758, "gap_ev": {"r2scan": 3.703, "hse06": 4.759, "dielectric_dependent_pbe0": 6.526, "dielectric_dependent_pbe0_with_vibrations": 6.329}, "cations": {"Al": {"anions_around": 4.265, "median_bond_angstrom": 1.771}, "Sr": {"anions_around": 6.4, "median_bond_angstrom": 2.596}}, "largest_force_left_ev_angstrom": 0.039, "structure_from_learned_potential": {"lattice_angstrom": [[11.726, 0.0, 0.0], [0.0, 11.726, 0.0], [0.0, 0.0, 11.726]], "sites_fractional": [["Al", 0.2769, 0.6451, 0.6145], ["O", 0.7598, 0.2519, 0.2464], ["O", 0.8873, 0.1375, 0.0664], ["O", 0.4175, 0.3951, 0.4722], ["O", 0.4702, 0.0079, 0.8599], ["O", 0.6766, 0.0818, 0.4934], ["Al", 0.0922, 0.6912, 0.17], ["Al", 0.7465, 0.18, 0.1159], ["O", 0.2643, 0.4901, 0.6165], ["Sr", 0.0997, 0.9497, 0.2442], ["O", 0.0154, 0.3087, 0.4443], ["O", 0.0532, 0.1635, 0.2477], ["Sr", 0.3208, 0.4591, 0.8574], ["Sr", 0.8294, 0.9286, 0.3995], ["Sr", 0.0614, 0.453, 0.6528], ["O", 0.8246, 0.8133, 0.7188], ["O", 0.0021, 0.592, 0.1102], ["Sr", 0.4501, 0.8803, 0.5424], ["Sr", 0.0678, 0.9896, 0.8667], ["O", 0.4329, 0.1008, 0.4766], ["Al", 0.3339, 0.6836, 0.0916], ["Al", 0.1917, 0.2027, 0.7422], ["O", 0.2302, 0.6158, 0.1811], ["O", 0.9845, 0.6436, 0.7084], ["Al", 0.6617, 0.4178, 0.9799], ["Al", 0.2436, 0.8776, 0.0324], ["O", 0.3537, 0.4269, 0.1866], ["O", 0.149, 0.413, 0.2731], ["O", 0.6043, 0.422, 0.1521], ["O", 0.2079, 0.1234, 0.4153], ["O", 0.23, 0.6847, 0.7466], ["O", 0.1192, 0.8006, 0.0716], ["Sr", 0.5766, 0.8639, 0.089], ["O", 0.1023, 0.204, 0.9902], ["Al", 0.5603, 0.1721, 0.4583], ["Al", 0.3395, 0.981, 0.7873], ["O", 0.1977, 0.0148, 0.0658], ["O", 0.4211, 0.6604, 0.565], ["O", 0.5932, 0.4891, 0.6206], ["Al", 0.0262, 0.4328, 0.3571], ["Al", 0.2108, 0.4643, 0.1476], ["O", 0.7174, 0.7133, 0.1542], ["Al", 0.5975, 0.3322, 0.7044], ["O", 0.1695, 0.3331, 0.808], ["O", 0.282, 0.6646, 0.955], ["O", 0.7027, 0.0348, 0.1122], ["Al", 0.7, 0.8106, 0.6309], ["Al", 0.8471, 0.9868, 0.086], ["O", 0.2071, 0.7055, 0.497], ["O", 0.6377, 0.1835, 0.7382], ["Al", 0.0098, 0.2096, 0.1142], ["Al", 0.9603, 0.7799, 0.6515], ["Al", 0.9769, 0.0517, 0.6254], ["Al", 0.5203, 0.6137, 0.6677], ["O", 0.691, 0.2644, 0.0064], ["Al", 0.4716, 0.4597, 0.1046], ["O", 0.4781, 0.7767, 0.9226], ["O", 0.0692, 0.7467, 0.3032], ["Al", 0.9184, 0.47, 0.1335], ["Al", 0.067, 0.6945, 0.4429], ["Al", 0.544, 0.8809, 0.8176], ["O", 0.951, 0.7692, 0.5015], ["Al", 0.3521, 0.3678, 0.6062], ["O", 0.8366, 0.0892, 0.6662], ["O", 0.9748, 0.0791, 0.4729], ["O", 0.849, 0.7009, 0.9299], ["O", 0.3515, 0.8277, 0.1243], ["O", 0.2633, 0.244, 0.6112], ["O", 0.6702, 0.8736, 0.8996], ["O", 0.6972, 0.794, 0.484], ["O", 0.7956, 0.4885, 0.0512], ["O", 0.9039, 0.937, 0.2115], ["O", 0.9635, 0.4086, 0.8453], ["O", 0.1745, 0.4468, 0.0055], ["O", 0.6278, 0.7063, 0.7049], ["Sr", 0.0682, 0.6425, 0.9061], ["Al", 0.5649, 0.4192, 0.4904], ["O", 0.3541, 0.2031, 0.0659], ["Sr", 0.8161, 0.244, 0.4493], ["Sr", 0.2905, 0.5415, 0.3845], ["Sr", 0.5048, 0.1981, 0.9171], ["O", 0.2572, 0.8831, 0.8811], ["O", 0.4634, 0.6096, 0.081], ["Sr", 0.7895, 0.5685, 0.7743], ["Sr", 0.3462, 0.2319, 0.2686], ["O", 0.6511, 0.5831, 0.9434], ["O", 0.0541, 0.5439, 0.4515], ["O", 0.6153, 0.2886, 0.5472], ["O", 0.4126, 0.8438, 0.7336], ["O", 0.0591, 0.1428, 0.712], ["O", 0.4982, 0.4162, 0.9642], ["O", 0.2624, 0.1139, 0.8465], ["O", 0.4459, 0.3385, 0.7204], ["Al", 0.8084, 0.8349, 0.8738], ["Al", 0.2417, 0.1411, 0.9989], ["O", 0.8891, 0.9358, 0.9501], ["O", 0.6576, 0.4505, 0.3795], ["Sr", 0.8296, 0.2346, 0.8436], ["O", 0.6221, 0.9365, 0.6754], ["Al", 0.2968, 0.1152, 0.536], ["O", 0.4474, 0.6028, 0.7985], ["Al", 0.6884, 0.0728, 0.6498], ["Al", 0.7614, 0.6373, 0.0357], ["Al", 0.0687, 0.1745, 0.3972], ["Al", 0.6443, 0.3453, 0.2697], ["O", 0.985, 0.3507, 0.0783], ["O", 0.9005, 0.4651, 0.2831], ["O", 0.686, 0.3897, 0.8178], ["O", 0.0197, 0.9165, 0.6767], ["Al", 0.0749, 0.3543, 0.935], ["Sr", 0.7639, 0.6299, 0.3375], ["O", 0.295, 0.0149, 0.6443], ["Al", 0.3369, 0.7471, 0.8347], ["Al", 0.5134, 0.6312, 0.9319], ["O", 0.5478, 0.2441, 0.3277]]}, "structure_after_r2scan": {"lattice_angstrom": [[12.002, 0.112, -0.093], [0.112, 11.7, 0.074], [-0.093, 0.074, 11.347]], "sites_fractional": [["Al", 0.278, 0.6418, 0.626], ["O", 0.7624, 0.2444, 0.2558], ["O", 0.8836, 0.1424, 0.0595], ["O", 0.4132, 0.3908, 0.4697], ["O", 0.4694, 0.0075, 0.8585], ["O", 0.6744, 0.0794, 0.4884], ["Al", 0.093, 0.696, 0.1656], ["Al", 0.7474, 0.1763, 0.1207], ["O", 0.267, 0.4869, 0.623], ["Sr", 0.1081, 0.9598, 0.2597], ["O", 0.0176, 0.3127, 0.4535], ["O", 0.0476, 0.1698, 0.2473], ["Sr", 0.3184, 0.4597, 0.8605], ["Sr", 0.8244, 0.9321, 0.379], ["Sr", 0.0623, 0.4523, 0.6445], ["O", 0.8176, 0.8172, 0.7053], ["O", 0.9976, 0.5997, 0.1118], ["Sr", 0.4432, 0.8757, 0.5325], ["Sr", 0.0731, 0.9777, 0.8662], ["O", 0.4288, 0.1014, 0.4631], ["Al", 0.348, 0.6832, 0.1252], ["Al", 0.1859, 0.2005, 0.7385], ["O", 0.2246, 0.6158, 0.179], ["O", 0.98, 0.6445, 0.7025], ["Al", 0.6583, 0.428, 0.9919], ["Al", 0.246, 0.8775, 0.0383], ["O", 0.3489, 0.4216, 0.1775], ["O", 0.148, 0.4092, 0.2687], ["O", 0.6097, 0.4285, 0.1559], ["O", 0.2022, 0.1198, 0.4124], ["O", 0.2384, 0.6728, 0.7693], ["O", 0.126, 0.7928, 0.0514], ["Sr", 0.583, 0.8631, 0.0926], ["O", 0.1, 0.2055, 0.9881], ["Al", 0.5576, 0.1666, 0.4511], ["Al", 0.3417, 0.9761, 0.7854], ["O", 0.1954, 0.0137, 0.0678], ["O", 0.4139, 0.6574, 0.5554], ["O", 0.5853, 0.4789, 0.6196], ["Al", 0.0294, 0.4331, 0.355], ["Al", 0.2095, 0.466, 0.143], ["O", 0.7264, 0.7238, 0.1547], ["Al", 0.5926, 0.3302, 0.7085], ["O", 0.1666, 0.3318, 0.8042], ["O", 0.3497, 0.6415, 0.9774], ["O", 0.7141, 0.0291, 0.1207], ["Al", 0.6943, 0.8112, 0.6163], ["Al", 0.8546, 0.9878, 0.0786], ["O", 0.1992, 0.7072, 0.5132], ["O", 0.6409, 0.181, 0.7458], ["Al", 0.0046, 0.2133, 0.1094], ["Al", 0.9508, 0.7803, 0.642], ["Al", 0.9714, 0.0503, 0.6232], ["Al", 0.5205, 0.6108, 0.6553], ["O", 0.6811, 0.267, 0.0172], ["Al", 0.474, 0.4803, 0.1346], ["O", 0.4941, 0.772, 0.9226], ["O", 0.0868, 0.7569, 0.3014], ["Al", 0.9195, 0.4753, 0.1314], ["Al", 0.0685, 0.6981, 0.4417], ["Al", 0.5466, 0.882, 0.8166], ["O", 0.9463, 0.7704, 0.4878], ["Al", 0.3521, 0.3629, 0.6093], ["O", 0.8337, 0.0933, 0.6616], ["O", 0.9714, 0.0803, 0.4675], ["O", 0.8476, 0.7054, 0.923], ["O", 0.3478, 0.831, 0.1395], ["O", 0.2657, 0.2397, 0.6101], ["O", 0.6738, 0.8826, 0.8974], ["O", 0.6925, 0.7996, 0.4646], ["O", 0.7961, 0.4951, 0.0496], ["O", 0.9242, 0.9379, 0.2011], ["O", 0.9574, 0.4062, 0.8313], ["O", 0.162, 0.4569, 0.9972], ["O", 0.632, 0.6969, 0.6828], ["Sr", 0.0608, 0.6435, 0.9005], ["Al", 0.5584, 0.4093, 0.4863], ["O", 0.3496, 0.2013, 0.0581], ["Sr", 0.8181, 0.2433, 0.4624], ["Sr", 0.2964, 0.5503, 0.3849], ["Sr", 0.5039, 0.1944, 0.9195], ["O", 0.2712, 0.875, 0.8857], ["O", 0.4628, 0.6181, 0.1939], ["Sr", 0.7891, 0.5637, 0.7749], ["Sr", 0.3427, 0.2337, 0.2676], ["O", 0.6495, 0.5947, 0.9466], ["O", 0.0585, 0.5479, 0.4447], ["O", 0.603, 0.2782, 0.5498], ["O", 0.4171, 0.8392, 0.7317], ["O", 0.0591, 0.138, 0.7058], ["O", 0.4951, 0.4634, 0.9799], ["O", 0.2557, 0.1049, 0.8421], ["O", 0.4442, 0.3317, 0.7305], ["Al", 0.8068, 0.8409, 0.8643], ["Al", 0.2364, 0.1396, 0.9962], ["O", 0.8901, 0.9411, 0.9367], ["O", 0.6626, 0.439, 0.387], ["Sr", 0.8234, 0.2366, 0.8503], ["O", 0.618, 0.9353, 0.6696], ["Al", 0.2979, 0.1124, 0.5306], ["O", 0.448, 0.603, 0.7855], ["Al", 0.6874, 0.0717, 0.6497], ["Al", 0.7623, 0.6458, 0.0329], ["Al", 0.0659, 0.1787, 0.4002], ["Al", 0.6494, 0.3397, 0.2706], ["O", 0.9792, 0.3547, 0.0685], ["O", 0.9011, 0.4621, 0.2838], ["O", 0.6759, 0.3924, 0.8263], ["O", 0.012, 0.9125, 0.6749], ["Al", 0.0697, 0.3562, 0.9275], ["Sr", 0.7524, 0.6266, 0.3388], ["O", 0.3003, 0.0056, 0.6361], ["Al", 0.3535, 0.7423, 0.8419], ["Al", 0.5064, 0.6171, 0.9282], ["O", 0.5459, 0.2448, 0.318]]}, "run_times": ["r²SCAN and HSE06 on the channel's crystal in our DFT code (8 atoms): 8 s on 16 vCPUs (Intel Xeon).", "melt and quench of the insulator on the channel with PET-MAD, 10 runs (288 atoms): 1,109 to 3,029 s each on 16 vCPUs (AMD EPYC, Intel Xeon).", "r²SCAN relaxation of the stack in our DFT code, 10 runs (384 atoms): 246 to 637 s each on 16 vCPUs (Intel Xeon).", "melt, quench and vibrations of the glass with PET-MAD, on its energy's gradient, 6 runs (115 atoms): 2,041 to 3,637 s each on 4 vCPUs (Intel Xeon).", "r²SCAN relaxation of the glass in our DFT code, 6 runs (115 atoms): 124 to 394 s each on 16 vCPUs (AMD EPYC, Intel Xeon).", "levels of the glass in our DFT code, once with HSE06 and twice with dielectric-dependent PBE0, 6 runs (115 atoms): 191 to 567 s each on 16 vCPUs (AMD EPYC, Intel Xeon)."]}